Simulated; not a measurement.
{"formula": "Cs2Pa3NpO12", "space_group": "R-3m", "property": "Mössbauer parameters", "of": {"nucleus": "237Np"}, "method": {"name": "r²SCAN", "program": "dft", "known_error": "In our tests its isomer shifts missed 6 measured ones by 6 mm/s on average, of a range of 92."}, "notes": ["The parameters are for atoms at rest. They are calculated with harder PAW data than usual. Velocities are for the γ ray of 59.54 keV. The coupling is eQVzz, for the ground level's tabulated quadrupole moment Q of +3886 mb (Stone, IAEA, INDC(NDS)-0833, 2021).", "The isomer shift is against NpAl₂, from the density at the nucleus by a straight line that is fitted to the measured shifts of 6 sites. So few sites, of which only one is in a metal, make the known error itself unsure. The one of Np(VI) was missed by 16 mm/s when it was left out of the fit. We haven't compared this nucleus's calculated couplings with measured ones.", "Spin–orbit coupling is left out, which can move the gradients at and beside Pa and Np. In our tests it moved some heavy elements' by next to nothing, and Bi's in Bi₂Se₃ by over half.", "The remaining notes are on the crystal's structure and ground state.", "Few compounds of Pa have been made, so a missing competing phase is likelier than usual.", "The ground state's two gaps alone don't show whether spin–orbit coupling has inverted the bands.", "Where empty 5f levels set the gap, that in r²SCAN can be far narrower than a hybrid functional's, and we haven't tested it against measurement.", "With spin–orbit coupling a gap in r²SCAN is usually too narrow, unless the bands are inverted, so it needn't be nearer the real one than the gap without."], "values": {"sites": {"Np": {"isomer_shift_mm_per_s": -84, "quadrupole_coupling_mm_per_s": 18.82, "Vzz_1e21_V_per_m2": 9.62, "asymmetry": 0, "Vzz_axis": "along c"}}}, "structure": {"cell": {"a": 7.985, "c": 19.739}, "sites": [["Cs", "6c", 0, 0, 0.3821], ["Pa", "9d", 0.5, 0, 0.5], ["Np", "3a", 0, 0, 0], ["O", "18h", 0.1193, 0.8807, 0.9419], ["O", "18h", 0.1276, 0.8724, 0.1904]], "relaxed_in": "r²SCAN", "starting_structure": "a calculated one from the Alexandria database"}, "ground_state": {"method": "r²SCAN", "program": "dft", "energy_above_hull_meV_per_atom": 27, "magnetic_order": "none"}, "run_times": {"this_property": ["r²SCAN single point with electric field gradients (18 atoms, 5×5×5 k-mesh, 800 eV cutoff): 29 s on 16 vCPUs (AMD EPYC)."]}}